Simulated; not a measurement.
{"formula": "ZnThN2", "space_group": "R-3m", "property": "band gap", "method": {"name": "HSE06, without phonons or spin–orbit coupling, but for the values that name the coupling", "program": "dft", "known_error": "In our tests on 150 semiconductors to which it gave 1 to 4 eV, HSE06 missed the measured gap by 0.3 eV on average, and was up to about 1 eV too narrow in ionic ones."}, "notes": ["HSE06's band edges were sought on its k-mesh, at points where the ground state's bands lie at or near their edges, and where its own levels pointed to a narrower gap. So a place that symmetry doesn't fix is usually taken from those bands, and is only rough.", "The change that spin–orbit coupling makes to the gap is from HSE06 made self-consistent with it.", "In our tests on 16 gaps under 4 eV, HSE06 with the coupling was 0.2 eV narrower than measured on average, and it can be 1 eV narrower in an ionic crystal.", "Coordinates of k are in the reciprocal axes of the conventional cell."], "values": {"band_gap_eV": 3.09, "gap_type": "indirect", "valence_top_at": "zone-boundary point k = (0.5, 0, 0.5)", "conduction_bottom_at": "near k = (0.36, 0, 1.44)", "least_direct_gap_eV": 3.14, "least_direct_gap_at": "zone-boundary point k = (0.5, 0, 0.5)", "band_gap_with_spin_orbit_eV": 2.85, "least_direct_gap_with_spin_orbit_eV": 2.89}, "structure": {"cell": {"a": 3.819, "c": 17.323}, "sites": [["Zn", "3a", 0, 0, 0], ["Th", "3b", 0, 0, 0.5], ["N", "6c", 0, 0, 0.1043]], "relaxed_in": "r²SCAN", "starting_structure": "a calculated one from the Alexandria database"}, "ground_state": {"method": "r²SCAN", "program": "dft", "energy_above_hull_meV_per_atom": 0, "band_gap_eV": 2.35, "band_gap_with_spin_orbit_eV": 2.12, "magnetic_order": "none"}, "run_times": {"this_property": ["HSE06 single point with band energies, 2 runs (4 atoms): 6 s (49 k-points, bands at 3 k-points) and 9 s (196 k-points, bands at 5 k-points) on 16 vCPUs (AMD EPYC).", "HSE06+SOC single point with band energies (4 atoms, 49 k-points, bands at 3 k-points): 20 s on 16 vCPUs (AMD EPYC).", "Together these used 9.3 vCPU-minutes."]}}